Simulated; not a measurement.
{"material": "amorphous Nb₀.₇Ta₀.₃O₂.₁₄N₀.₂₄ on 4H-SiC", "family": "amorphous insulators on GaN and silicon carbide", "design": {"channel": "4H-SiC", "host": "Nb", "guest": "Ta", "share": 0.3, "nitrogen": 0.1}, "what": "one periodic stack of amorphous Nb₀.₇Ta₀.₃O₂.₁₄N₀.₂₄ and 4H-SiC(0001), with two interfaces", "formula": "Nb19Ta8C120H24N7O69Si120", "method": "Quenched from the melt with the learned potential PET-MAD, and partly relaxed in r²SCAN with the channel's inner planes held. The barriers use this stack's line-up, HSE06 edges for the channel, and dielectric-dependent PBE0 edges for the vibrating glass. The channel is two mirrored halves, whose backs are capped with hydrogen and face each other across a gap.", "check_against_measurements": {"summary": "Barriers for holes were compared with 18 photoemission values from three groups, mostly of simple oxides on GaN. A change of insulator within one group's values was 0.63 eV off, against 1.03 eV for predicting no change, but among the metal oxides alone it was hardly better than predicting no change. Barriers for electrons failed the same check (1.6 eV off, no better than no change), and oxynitrides, the interface's own dipole and the other properties are unchecked.", "properties": {"barrier for holes": {"bar": "missed, with an error in a change of 0.63 eV, where 0.5 was allowed and predicting no change gives 1.03", "least_change_taken_as_resolved": "0.65 eV"}}, "failed": {"barrier for electrons": "an error in a change of 1.63 eV, against a bar of 0.50 and 1.60 for predicting no change"}}, "known_limit": "Against 12 measured cases on GaN and SiC, ten of this method's conduction edges were within about 0.8 eV, as often high as low. MgO's was about 3 eV too low, and that of an oxide of Al and Ti 1.5 eV too high. So a change in the barrier for electrons between insulators was no better than predicting none.", "caveats": ["By our own rule, a cell is partly crystallised if its cations' strongest Bragg peak is over half a perfect crystal's. Glassy ones have 0.15 to 0.4 of it, and some lie between.", "The hybrid's gaps of these glasses can miss those of real films by about 2 eV either way. Silica's is 9.9 eV against a measured 8.9 (Afanas'ev and Stesmans, 2000), and MgO's barriers on GaN are 2.3 eV for holes and 0.1 for electrons, against a measured 1.2 and 2.8 (Supardan and colleagues, 2019)."], "quench_ps": 13.8, "partly_crystallised": false, "strongest_bragg_peak_of_the_cations": 0.233, "barriers_ev": {"electrons": -0.074, "holes": 1.387}, "r2scan_gap_at_one_k_point_ev": 1.727, "largest_force_left_ev_angstrom": 0.318, "structure_from_learned_potential": {"lattice_angstrom": [[9.228, 5.328, 0.0], [-9.228, 5.328, 0.0], [0.0, 0.0, 45.948]], "sites_fractional": [["Si", 0.0, 0.4997, 0.5963], ["Si", 0.1663, 0.8304, 0.5965], ["Si", 0.0012, 0.0007, 0.5976], ["Si", 0.1678, 0.3341, 0.597], ["Si", 0.3326, 0.6659, 0.5962], ["Si", 0.3311, 0.165, 0.5965], ["Si", 0.498, 0.4994, 0.5977], ["Si", 0.6648, 0.8334, 0.596], ["Si", 0.4968, 0.9983, 0.5953], ["Si", 0.6685, 0.3351, 0.5976], ["Si", 0.8328, 0.6626, 0.5982], ["Si", 0.8361, 0.1696, 0.596], ["C", 0.1669, 0.6656, 0.5823], ["C", 0.3312, 0.9992, 0.5826], ["C", 0.1661, 0.1666, 0.5828], ["C", 0.3335, 0.5005, 0.5827], ["C", 0.4985, 0.8322, 0.582], ["C", 0.4999, 0.3324, 0.584], ["C", 0.6674, 0.6664, 0.5841], ["C", 0.8337, 0.9998, 0.5835], ["C", 0.6659, 0.1667, 0.5835], ["C", 0.8332, 0.4992, 0.5826], ["C", 0.9987, 0.832, 0.5841], ["C", 0.0018, 0.3345, 0.5821], ["Si", 0.1666, 0.6662, 0.5416], ["Si", 0.3326, 0.9998, 0.5416], ["Si", 0.1664, 0.1667, 0.5419], ["Si", 0.3331, 0.5, 0.5418], ["Si", 0.4995, 0.8327, 0.5414], ["Si", 0.5, 0.3333, 0.5423], ["Si", 0.6668, 0.6664, 0.5423], ["Si", 0.8337, 0.0, 0.542], ["Si", 0.6667, 0.1671, 0.542], ["Si", 0.8333, 0.4999, 0.5418], ["Si", 0.9995, 0.8329, 0.5423], ["Si", 0.0006, 0.3339, 0.5416], ["C", 0.1667, 0.5, 0.528], ["C", 0.3333, 0.8333, 0.528], ["C", 0.1667, 1.0, 0.528], ["C", 0.3333, 0.3333, 0.528], ["C", 0.5, 0.6667, 0.528], ["C", 0.5, 0.1667, 0.528], ["C", 0.6667, 0.5, 0.528], ["C", 0.8333, 0.8333, 0.528], ["C", 0.6667, 1.0, 0.528], ["C", 0.8333, 0.3333, 0.528], ["C", 0.0, 0.6667, 0.528], ["C", 0.0, 0.1667, 0.528], ["Si", 0.1667, 0.5, 0.4868], ["Si", 0.3333, 0.8333, 0.4868], ["Si", 0.1667, 1.0, 0.4868], ["Si", 0.3333, 0.3333, 0.4868], ["Si", 0.5, 0.6667, 0.4868], ["Si", 0.5, 0.1667, 0.4868], ["Si", 0.6667, 0.5, 0.4868], ["Si", 0.8333, 0.8333, 0.4868], ["Si", 0.6667, 1.0, 0.4868], ["Si", 0.8333, 0.3333, 0.4868], ["Si", 0.0, 0.6667, 0.4868], ["Si", 0.0, 0.1667, 0.4868], ["C", 0.1667, 0.6667, 0.4731], ["C", 0.3333, 0.0, 0.4731], ["C", 0.1667, 0.1667, 0.4731], ["C", 0.3333, 0.5, 0.4731], ["C", 0.5, 0.8333, 0.4731], ["C", 0.5, 0.3333, 0.4731], ["C", 0.6667, 0.6667, 0.4731], ["C", 0.8333, 0.0, 0.4731], ["C", 0.6667, 0.1667, 0.4731], ["C", 0.8333, 0.5, 0.4731], ["C", 0.0, 0.8333, 0.4731], ["C", 0.0, 0.3333, 0.4731], ["Si", 0.1667, 0.6667, 0.432], ["Si", 0.3333, 0.0, 0.432], ["Si", 0.1667, 0.1667, 0.432], ["Si", 0.3333, 0.5, 0.432], ["Si", 0.5, 0.8333, 0.432], ["Si", 0.5, 0.3333, 0.432], ["Si", 0.6667, 0.6667, 0.432], ["Si", 0.8333, 0.0, 0.432], ["Si", 0.6667, 0.1667, 0.432], ["Si", 0.8333, 0.5, 0.432], ["Si", 0.0, 0.8333, 0.432], ["Si", 0.0, 0.3333, 0.432], ["C", 1.0, 0.5, 0.4184], ["C", 0.1667, 0.8333, 0.4184], ["C", 0.0, 0.0, 0.4184], ["C", 0.1667, 0.3333, 0.4184], ["C", 0.3333, 0.6667, 0.4184], ["C", 0.3333, 0.1667, 0.4184], ["C", 0.5, 0.5, 0.4184], ["C", 0.6667, 0.8333, 0.4184], ["C", 0.5, 1.0, 0.4184], ["C", 0.6667, 0.3333, 0.4184], ["C", 0.8333, 0.6667, 0.4184], ["C", 0.8333, 0.1667, 0.4184], ["Si", 1.0, 0.5, 0.3772], ["Si", 0.1667, 0.8333, 0.3772], ["Si", 0.0, 0.0, 0.3772], ["Si", 0.1667, 0.3333, 0.3772], ["Si", 0.3333, 0.6667, 0.3772], ["Si", 0.3333, 0.1667, 0.3772], ["Si", 0.5, 0.5, 0.3772], ["Si", 0.6667, 0.8333, 0.3772], ["Si", 0.5, 1.0, 0.3772], ["Si", 0.6667, 0.3333, 0.3772], ["Si", 0.8333, 0.6667, 0.3772], ["Si", 0.8333, 0.1667, 0.3772], ["C", 0.1667, 0.6667, 0.3635], ["C", 0.3333, 0.0, 0.3635], ["C", 0.1667, 0.1667, 0.3635], ["C", 0.3333, 0.5, 0.3635], ["C", 0.5, 0.8333, 0.3635], ["C", 0.5, 0.3333, 0.3635], ["C", 0.6667, 0.6667, 0.3635], ["C", 0.8333, 0.0, 0.3635], ["C", 0.6667, 0.1667, 0.3635], ["C", 0.8333, 0.5, 0.3635], ["C", 0.0, 0.8333, 0.3635], ["C", 0.0, 0.3333, 0.3635], ["H", 0.1667, 0.6667, 0.3402], ["H", 0.3333, 0.0, 0.3402], ["H", 0.1667, 0.1667, 0.3402], ["H", 0.3333, 0.5, 0.3402], ["H", 0.5, 0.8333, 0.3402], ["H", 0.5, 0.3333, 0.3402], ["H", 0.6667, 0.6667, 0.3402], ["H", 0.8333, 0.0, 0.3402], ["H", 0.6667, 0.1667, 0.3402], ["H", 0.8333, 0.5, 0.3402], ["H", 0.0, 0.8333, 0.3402], ["H", 0.0, 0.3333, 0.3402], ["Si", 0.9992, 0.5031, 0.9971], ["Si", 0.1672, 0.8396, 0.0015], ["Si", 0.9969, 0.002, 0.9987], ["Si", 0.1693, 0.3363, 0.0], ["Si", 0.3343, 0.6727, 0.9993], ["Si", 0.3341, 0.1682, 0.0019], ["Si", 0.5011, 0.503, 0.0017], ["Si", 0.6679, 0.8383, 0.9999], ["Si", 0.4999, 0.0024, 0.0012], ["Si", 0.667, 0.3354, 0.0012], ["Si", 0.8325, 0.6701, 0.0007], ["Si", 0.8325, 0.1655, 0.9987], ["C", 0.1653, 0.6685, 0.0127], ["C", 0.3345, 0.0039, 0.015], ["C", 0.1664, 0.1683, 0.0133], ["C", 0.3339, 0.5047, 0.0132], ["C", 0.5001, 0.8353, 0.0138], ["C", 0.5004, 0.3354, 0.0146], ["C", 0.6662, 0.6698, 0.0139], ["C", 0.8331, 0.0022, 0.0144], ["C", 0.6677, 0.1693, 0.0133], ["C", 0.8347, 0.5027, 0.0133], ["C", 0.9989, 0.8362, 0.0134], ["C", 0.001, 0.3364, 0.0115], ["Si", 0.166, 0.6663, 0.0543], ["Si", 0.3336, 0.0007, 0.0555], ["Si", 0.166, 0.1666, 0.0547], ["Si", 0.3333, 0.5012, 0.0548], ["Si", 0.5001, 0.8335, 0.0548], ["Si", 0.5002, 0.3335, 0.0555], ["Si", 0.6668, 0.6676, 0.055], ["Si", 0.8333, 0.0005, 0.0547], ["Si", 0.6671, 0.1669, 0.0547], ["Si", 0.8343, 0.5006, 0.0546], ["Si", 0.9994, 0.8339, 0.0547], ["Si", 0.0001, 0.3339, 0.0539], ["C", 0.1667, 0.5, 0.0684], ["C", 0.3333, 0.8333, 0.0684], ["C", 0.1667, 1.0, 0.0684], ["C", 0.3333, 0.3333, 0.0684], ["C", 0.5, 0.6667, 0.0684], ["C", 0.5, 0.1667, 0.0684], ["C", 0.6667, 0.5, 0.0684], ["C", 0.8333, 0.8333, 0.0684], ["C", 0.6667, 1.0, 0.0684], ["C", 0.8333, 0.3333, 0.0684], ["C", 0.0, 0.6667, 0.0684], ["C", 0.0, 0.1667, 0.0684], ["Si", 0.1667, 0.5, 0.1096], ["Si", 0.3333, 0.8333, 0.1096], ["Si", 0.1667, 1.0, 0.1096], ["Si", 0.3333, 0.3333, 0.1096], ["Si", 0.5, 0.6667, 0.1096], ["Si", 0.5, 0.1667, 0.1096], ["Si", 0.6667, 0.5, 0.1096], ["Si", 0.8333, 0.8333, 0.1096], ["Si", 0.6667, 1.0, 0.1096], ["Si", 0.8333, 0.3333, 0.1096], ["Si", 0.0, 0.6667, 0.1096], ["Si", 0.0, 0.1667, 0.1096], ["C", 0.1667, 0.6667, 0.1233], ["C", 0.3333, 0.0, 0.1233], ["C", 0.1667, 0.1667, 0.1233], ["C", 0.3333, 0.5, 0.1233], ["C", 0.5, 0.8333, 0.1233], ["C", 0.5, 0.3333, 0.1233], ["C", 0.6667, 0.6667, 0.1233], ["C", 0.8333, 0.0, 0.1233], ["C", 0.6667, 0.1667, 0.1233], ["C", 0.8333, 0.5, 0.1233], ["C", 0.0, 0.8333, 0.1233], ["C", 0.0, 0.3333, 0.1233], ["Si", 0.1667, 0.6667, 0.1644], ["Si", 0.3333, 0.0, 0.1644], ["Si", 0.1667, 0.1667, 0.1644], ["Si", 0.3333, 0.5, 0.1644], ["Si", 0.5, 0.8333, 0.1644], ["Si", 0.5, 0.3333, 0.1644], ["Si", 0.6667, 0.6667, 0.1644], ["Si", 0.8333, 0.0, 0.1644], ["Si", 0.6667, 0.1667, 0.1644], ["Si", 0.8333, 0.5, 0.1644], ["Si", 0.0, 0.8333, 0.1644], ["Si", 0.0, 0.3333, 0.1644], ["C", 1.0, 0.5, 0.178], ["C", 0.1667, 0.8333, 0.178], ["C", 0.0, 0.0, 0.178], ["C", 0.1667, 0.3333, 0.178], ["C", 0.3333, 0.6667, 0.178], ["C", 0.3333, 0.1667, 0.178], ["C", 0.5, 0.5, 0.178], ["C", 0.6667, 0.8333, 0.178], ["C", 0.5, 1.0, 0.178], ["C", 0.6667, 0.3333, 0.178], ["C", 0.8333, 0.6667, 0.178], ["C", 0.8333, 0.1667, 0.178], ["Si", 1.0, 0.5, 0.2192], ["Si", 0.1667, 0.8333, 0.2192], ["Si", 0.0, 0.0, 0.2192], ["Si", 0.1667, 0.3333, 0.2192], ["Si", 0.3333, 0.6667, 0.2192], ["Si", 0.3333, 0.1667, 0.2192], ["Si", 0.5, 0.5, 0.2192], ["Si", 0.6667, 0.8333, 0.2192], ["Si", 0.5, 1.0, 0.2192], ["Si", 0.6667, 0.3333, 0.2192], ["Si", 0.8333, 0.6667, 0.2192], ["Si", 0.8333, 0.1667, 0.2192], ["C", 0.1667, 0.6667, 0.2329], ["C", 0.3333, 0.0, 0.2329], ["C", 0.1667, 0.1667, 0.2329], ["C", 0.3333, 0.5, 0.2329], ["C", 0.5, 0.8333, 0.2329], ["C", 0.5, 0.3333, 0.2329], ["C", 0.6667, 0.6667, 0.2329], ["C", 0.8333, 0.0, 0.2329], ["C", 0.6667, 0.1667, 0.2329], ["C", 0.8333, 0.5, 0.2329], ["C", 0.0, 0.8333, 0.2329], ["C", 0.0, 0.3333, 0.2329], ["H", 0.1667, 0.6667, 0.2562], ["H", 0.3333, 0.0, 0.2562], ["H", 0.1667, 0.1667, 0.2562], ["H", 0.3333, 0.5, 0.2562], ["H", 0.5, 0.8333, 0.2562], ["H", 0.5, 0.3333, 0.2562], ["H", 0.6667, 0.6667, 0.2562], ["H", 0.8333, 0.0, 0.2562], ["H", 0.6667, 0.1667, 0.2562], ["H", 0.8333, 0.5, 0.2562], ["H", 0.0, 0.8333, 0.2562], ["H", 0.0, 0.3333, 0.2562], ["O", 0.2475, 0.5017, 0.7893], ["O", 0.5006, 0.4902, 0.9655], ["O", 0.3895, 0.6333, 0.7416], ["Nb", 0.5197, 0.8637, 0.6566], ["O", 0.9977, 0.1735, 0.7978], ["O", 0.1861, 0.8636, 0.9663], ["O", 0.139, 0.7239, 0.92], ["O", 0.0041, 0.6563, 0.681], ["O", 0.4759, 0.4853, 0.6982], ["O", 0.8592, 0.3517, 0.6793], ["O", 0.5674, 0.5739, 0.8602], ["O", 0.4864, 0.984, 0.6309], ["O", 0.4717, 0.6945, 0.6805], ["O", 0.3159, 0.1501, 0.6324], ["O", 0.9519, 0.159, 0.9087], ["O", 0.6505, 0.0061, 0.6795], ["O", 0.9374, 0.074, 0.7406], ["O", 0.9934, 0.5052, 0.9611], ["Nb", 0.3468, 0.1197, 0.8186], ["O", 0.7232, 0.4209, 0.8464], ["O", 0.6486, 0.8414, 0.6317], ["N", 0.4187, 0.8945, 0.7504], ["O", 0.7038, 0.097, 0.8538], ["O", 0.1911, 0.7244, 0.786], ["Ta", 0.6935, 0.4996, 0.9408], ["O", 0.8956, 0.8583, 0.7824], ["O", 0.8297, 0.6404, 0.6336], ["O", 0.9567, 0.6673, 0.8152], ["N", 0.8093, 0.5039, 0.9109], ["O", 0.4805, 0.1316, 0.7902], ["O", 0.6836, 0.3501, 0.6333], ["O", 0.4919, 0.8097, 0.8689], ["Nb", 0.3013, 0.944, 0.7175], ["O", 0.7311, 0.1404, 0.7283], ["O", 0.9676, 0.152, 0.682], ["O", 0.5755, 0.2324, 0.8913], ["O", 0.633, 0.5877, 0.7481], ["Nb", 0.0043, 0.5374, 0.9177], ["O", 0.8074, 0.8867, 0.9039], ["O", 0.9196, 0.6281, 0.7552], ["O", 0.7122, 0.844, 0.715], ["O", 0.2027, 0.3449, 0.9639], ["Ta", 0.3505, 0.712, 0.7763], ["O", 0.2289, 0.4204, 0.8534], ["Ta", 0.7456, 0.5014, 0.7391], ["O", 0.8547, 0.1893, 0.6311], ["O", 0.2465, 0.2538, 0.9064], ["O", 0.3356, 0.6906, 0.9631], ["O", 0.3344, 0.6727, 0.6328], ["O", 0.1678, 0.5052, 0.6772], ["Nb", 0.8328, 0.9954, 0.9405], ["O", 0.6798, 0.3242, 0.756], ["N", 0.9807, 0.001, 0.962], ["O", 0.1922, 0.9983, 0.6883], ["Nb", 0.5422, 0.0525, 0.8787], ["O", 0.158, 0.8925, 0.7456], ["O", 0.3958, 0.9388, 0.9088], ["O", 0.4549, 0.1219, 0.7243], ["O", 0.8232, 0.1509, 0.9637], ["Nb", 0.9254, 0.5084, 0.8372], ["O", 0.6645, 0.3462, 0.9651], ["Ta", 0.5752, 0.3984, 0.8722], ["O", 0.0141, 0.0074, 0.6332], ["O", 0.4788, 0.9899, 0.966], ["Nb", 0.8059, 0.0479, 0.7076], ["O", 0.6912, 0.0217, 0.7792], ["N", 0.1725, 0.9647, 0.8082], ["Nb", 0.3402, 0.3246, 0.9422], ["Nb", 0.572, 0.0916, 0.7578], ["O", 0.4149, 0.2759, 0.8531], ["Ta", 0.1563, 0.6733, 0.6603], ["N", 0.4788, 0.4948, 0.6345], ["Nb", 0.8188, 0.4903, 0.661], ["Nb", 0.5411, 0.6492, 0.7191], ["Ta", 0.0003, 0.3237, 0.6575], ["Nb", 0.3542, 0.4817, 0.6626], ["O", 0.1692, 0.8138, 0.6318], ["O", 0.2774, 0.2641, 0.8087], ["O", 0.015, 0.5587, 0.8723], ["Ta", 0.053, 0.8061, 0.7832], ["O", 0.4844, 0.7456, 0.8067], ["O", 0.3224, 0.8304, 0.6842], ["O", 0.5198, 0.4332, 0.9152], ["O", 0.6731, 0.8476, 0.9645], ["O", 0.3419, 0.1826, 0.965], ["Nb", 0.8682, 0.0179, 0.7775], ["Nb", 0.5661, 0.7382, 0.8443], ["O", 0.9994, 0.1661, 0.8565], ["O", 0.2621, 0.2844, 0.6813], ["Nb", 0.1738, 0.1159, 0.6607], ["O", 0.6796, 0.0323, 0.9057], ["N", 0.0026, 0.5024, 0.634], ["Ta", 0.8135, 0.0286, 0.8764], ["O", 0.7363, 0.4994, 0.6979], ["O", 0.1123, 0.4408, 0.9089], ["O", 0.4082, 0.0305, 0.8481], ["Nb", 0.3233, 0.8448, 0.9429], ["O", 0.7595, 0.8801, 0.8442], ["Nb", 0.1624, 0.3477, 0.8144], ["O", 0.8145, 0.6591, 0.9649], ["O", 0.994, 0.3993, 0.821], ["N", 0.1673, 0.3353, 0.6345], ["Nb", 0.1204, 0.2999, 0.886]]}, "structure_after_r2scan": {"lattice_angstrom": [[9.228, 5.328, 0.0], [-9.228, 5.328, 0.0], [0.0, 0.0, 45.948]], "sites_fractional": [["Si", 0.9985, 0.4968, 0.5963], ["Si", 0.1659, 0.8277, 0.5965], ["Si", 0.001, 0.9979, 0.5975], ["Si", 0.1667, 0.332, 0.5967], ["Si", 0.332, 0.6634, 0.5958], ["Si", 0.3308, 0.1622, 0.5964], ["Si", 0.4969, 0.4968, 0.5971], ["Si", 0.6638, 0.8306, 0.5959], ["Si", 0.4971, 0.9956, 0.5957], ["Si", 0.6676, 0.3327, 0.5974], ["Si", 0.8323, 0.6603, 0.5982], ["Si", 0.8354, 0.1671, 0.596], ["C", 0.1659, 0.6631, 0.5824], ["C", 0.3314, 0.9967, 0.5829], ["C", 0.166, 0.1644, 0.5829], ["C", 0.3326, 0.4984, 0.5824], ["C", 0.4982, 0.8303, 0.582], ["C", 0.4992, 0.33, 0.5839], ["C", 0.6669, 0.6643, 0.5841], ["C", 0.8333, 0.9976, 0.5838], ["C", 0.6655, 0.1645, 0.5837], ["C", 0.8324, 0.4972, 0.5826], ["C", 0.9985, 0.8297, 0.5841], ["C", 0.0005, 0.3321, 0.5821], ["Si", 0.1664, 0.6657, 0.5415], ["Si", 0.3327, 0.9993, 0.5417], ["Si", 0.1664, 0.1663, 0.5419], ["Si", 0.3329, 0.4997, 0.5417], ["Si", 0.4994, 0.8325, 0.5413], ["Si", 0.4999, 0.3327, 0.5422], ["Si", 0.6668, 0.666, 0.5423], ["Si", 0.8336, 0.9996, 0.542], ["Si", 0.6665, 0.1666, 0.542], ["Si", 0.8332, 0.4995, 0.5418], ["Si", 0.9994, 0.8324, 0.5423], ["Si", 0.0003, 0.3335, 0.5415], ["C", 0.1667, 0.5, 0.528], ["C", 0.3333, 0.8333, 0.528], ["C", 0.1667, 1.0, 0.528], ["C", 0.3333, 0.3333, 0.528], ["C", 0.5, 0.6667, 0.528], ["C", 0.5, 0.1667, 0.528], ["C", 0.6667, 0.5, 0.528], ["C", 0.8333, 0.8333, 0.528], ["C", 0.6667, 1.0, 0.528], ["C", 0.8333, 0.3333, 0.528], ["C", 0.0, 0.6667, 0.528], ["C", 0.0, 0.1667, 0.528], ["Si", 0.1667, 0.5, 0.4868], ["Si", 0.3333, 0.8333, 0.4868], ["Si", 0.1667, 1.0, 0.4868], ["Si", 0.3333, 0.3333, 0.4868], ["Si", 0.5, 0.6667, 0.4868], ["Si", 0.5, 0.1667, 0.4868], ["Si", 0.6667, 0.5, 0.4868], ["Si", 0.8333, 0.8333, 0.4868], ["Si", 0.6667, 1.0, 0.4868], ["Si", 0.8333, 0.3333, 0.4868], ["Si", 0.0, 0.6667, 0.4868], ["Si", 0.0, 0.1667, 0.4868], ["C", 0.1667, 0.6667, 0.4731], ["C", 0.3333, 0.0, 0.4731], ["C", 0.1667, 0.1667, 0.4731], ["C", 0.3333, 0.5, 0.4731], ["C", 0.5, 0.8333, 0.4731], ["C", 0.5, 0.3333, 0.4731], ["C", 0.6667, 0.6667, 0.4731], ["C", 0.8333, 0.0, 0.4731], ["C", 0.6667, 0.1667, 0.4731], ["C", 0.8333, 0.5, 0.4731], ["C", 0.0, 0.8333, 0.4731], ["C", 0.0, 0.3333, 0.4731], ["Si", 0.1667, 0.6667, 0.432], ["Si", 0.3333, 0.0, 0.432], ["Si", 0.1667, 0.1667, 0.432], ["Si", 0.3333, 0.5, 0.432], ["Si", 0.5, 0.8333, 0.432], ["Si", 0.5, 0.3333, 0.432], ["Si", 0.6667, 0.6667, 0.432], ["Si", 0.8333, 0.0, 0.432], ["Si", 0.6667, 0.1667, 0.432], ["Si", 0.8333, 0.5, 0.432], ["Si", 0.0, 0.8333, 0.432], ["Si", 0.0, 0.3333, 0.432], ["C", 1.0, 0.5, 0.4184], ["C", 0.1667, 0.8333, 0.4184], ["C", 0.0, 0.0, 0.4184], ["C", 0.1667, 0.3333, 0.4184], ["C", 0.3333, 0.6667, 0.4184], ["C", 0.3333, 0.1667, 0.4184], ["C", 0.5, 0.5, 0.4184], ["C", 0.6667, 0.8333, 0.4184], ["C", 0.5, 1.0, 0.4184], ["C", 0.6667, 0.3333, 0.4184], ["C", 0.8333, 0.6667, 0.4184], ["C", 0.8333, 0.1667, 0.4184], ["Si", 1.0, 0.5, 0.3772], ["Si", 0.1667, 0.8333, 0.3772], ["Si", 0.0, 0.0, 0.3772], ["Si", 0.1667, 0.3333, 0.3772], ["Si", 0.3333, 0.6667, 0.3772], ["Si", 0.3333, 0.1667, 0.3772], ["Si", 0.5, 0.5, 0.3772], ["Si", 0.6667, 0.8333, 0.3772], ["Si", 0.5, 1.0, 0.3772], ["Si", 0.6667, 0.3333, 0.3772], ["Si", 0.8333, 0.6667, 0.3772], ["Si", 0.8333, 0.1667, 0.3772], ["C", 0.1667, 0.6667, 0.3635], ["C", 0.3333, 0.0, 0.3635], ["C", 0.1667, 0.1667, 0.3635], ["C", 0.3333, 0.5, 0.3635], ["C", 0.5, 0.8333, 0.3635], ["C", 0.5, 0.3333, 0.3635], ["C", 0.6667, 0.6667, 0.3635], ["C", 0.8333, 0.0, 0.3635], ["C", 0.6667, 0.1667, 0.3635], ["C", 0.8333, 0.5, 0.3635], ["C", 0.0, 0.8333, 0.3635], ["C", 0.0, 0.3333, 0.3635], ["H", 0.1667, 0.6667, 0.3402], ["H", 0.3333, 0.0, 0.3402], ["H", 0.1667, 0.1667, 0.3402], ["H", 0.3333, 0.5, 0.3402], ["H", 0.5, 0.8333, 0.3402], ["H", 0.5, 0.3333, 0.3402], ["H", 0.6667, 0.6667, 0.3402], ["H", 0.8333, 0.0, 0.3402], ["H", 0.6667, 0.1667, 0.3402], ["H", 0.8333, 0.5, 0.3402], ["H", 0.0, 0.8333, 0.3402], ["H", 0.0, 0.3333, 0.3402], ["Si", 0.0002, 0.502, 0.9987], ["Si", 0.1668, 0.8382, 0.001], ["Si", 0.9985, 0.0033, 0.9985], ["Si", 0.1695, 0.3358, 0.0006], ["Si", 0.3346, 0.6717, 0.9997], ["Si", 0.334, 0.1692, 0.0008], ["Si", 0.5013, 0.5031, 0.0009], ["Si", 0.6698, 0.8392, 0.999], ["Si", 0.4991, 0.0014, 0.0006], ["Si", 0.6674, 0.3346, 0.0008], ["Si", 0.8319, 0.6684, 0.0001], ["Si", 0.8332, 0.1662, 0.9984], ["C", 0.1663, 0.6688, 0.0131], ["C", 0.3341, 0.004, 0.0143], ["C", 0.1673, 0.1683, 0.0134], ["C", 0.3347, 0.5044, 0.0133], ["C", 0.5016, 0.8356, 0.0134], ["C", 0.5008, 0.3354, 0.014], ["C", 0.6666, 0.67, 0.0133], ["C", 0.8339, 0.0027, 0.0141], ["C", 0.6672, 0.1682, 0.0129], ["C", 0.8344, 0.5019, 0.0134], ["C", 0.9988, 0.8354, 0.0129], ["C", 0.0011, 0.3353, 0.0121], ["Si", 0.1663, 0.6666, 0.0545], ["Si", 0.3335, 0.001, 0.0551], ["Si", 0.1662, 0.1664, 0.0547], ["Si", 0.3336, 0.5012, 0.0548], ["Si", 0.5006, 0.8336, 0.0546], ["Si", 0.5, 0.3334, 0.055], ["Si", 0.6666, 0.6676, 0.0546], ["Si", 0.8333, 0.0003, 0.0546], ["Si", 0.6669, 0.1665, 0.0545], ["Si", 0.8339, 0.5004, 0.0546], ["Si", 0.9993, 0.8336, 0.0544], ["Si", 1.0, 0.3333, 0.0541], ["C", 0.1667, 0.5, 0.0684], ["C", 0.3333, 0.8333, 0.0684], ["C", 0.1667, 1.0, 0.0684], ["C", 0.3333, 0.3333, 0.0684], ["C", 0.5, 0.6667, 0.0684], ["C", 0.5, 0.1667, 0.0684], ["C", 0.6667, 0.5, 0.0684], ["C", 0.8333, 0.8333, 0.0684], ["C", 0.6667, 1.0, 0.0684], ["C", 0.8333, 0.3333, 0.0684], ["C", 0.0, 0.6667, 0.0684], ["C", 0.0, 0.1667, 0.0684], ["Si", 0.1667, 0.5, 0.1096], ["Si", 0.3333, 0.8333, 0.1096], ["Si", 0.1667, 1.0, 0.1096], ["Si", 0.3333, 0.3333, 0.1096], ["Si", 0.5, 0.6667, 0.1096], ["Si", 0.5, 0.1667, 0.1096], ["Si", 0.6667, 0.5, 0.1096], ["Si", 0.8333, 0.8333, 0.1096], ["Si", 0.6667, 1.0, 0.1096], ["Si", 0.8333, 0.3333, 0.1096], ["Si", 0.0, 0.6667, 0.1096], ["Si", 0.0, 0.1667, 0.1096], ["C", 0.1667, 0.6667, 0.1233], ["C", 0.3333, 0.0, 0.1233], ["C", 0.1667, 0.1667, 0.1233], ["C", 0.3333, 0.5, 0.1233], ["C", 0.5, 0.8333, 0.1233], ["C", 0.5, 0.3333, 0.1233], ["C", 0.6667, 0.6667, 0.1233], ["C", 0.8333, 0.0, 0.1233], ["C", 0.6667, 0.1667, 0.1233], ["C", 0.8333, 0.5, 0.1233], ["C", 0.0, 0.8333, 0.1233], ["C", 0.0, 0.3333, 0.1233], ["Si", 0.1667, 0.6667, 0.1644], ["Si", 0.3333, 0.0, 0.1644], ["Si", 0.1667, 0.1667, 0.1644], ["Si", 0.3333, 0.5, 0.1644], ["Si", 0.5, 0.8333, 0.1644], ["Si", 0.5, 0.3333, 0.1644], ["Si", 0.6667, 0.6667, 0.1644], ["Si", 0.8333, 0.0, 0.1644], ["Si", 0.6667, 0.1667, 0.1644], ["Si", 0.8333, 0.5, 0.1644], ["Si", 0.0, 0.8333, 0.1644], ["Si", 0.0, 0.3333, 0.1644], ["C", 1.0, 0.5, 0.178], ["C", 0.1667, 0.8333, 0.178], ["C", 0.0, 0.0, 0.178], ["C", 0.1667, 0.3333, 0.178], ["C", 0.3333, 0.6667, 0.178], ["C", 0.3333, 0.1667, 0.178], ["C", 0.5, 0.5, 0.178], ["C", 0.6667, 0.8333, 0.178], ["C", 0.5, 1.0, 0.178], ["C", 0.6667, 0.3333, 0.178], ["C", 0.8333, 0.6667, 0.178], ["C", 0.8333, 0.1667, 0.178], ["Si", 1.0, 0.5, 0.2192], ["Si", 0.1667, 0.8333, 0.2192], ["Si", 0.0, 0.0, 0.2192], ["Si", 0.1667, 0.3333, 0.2192], ["Si", 0.3333, 0.6667, 0.2192], ["Si", 0.3333, 0.1667, 0.2192], ["Si", 0.5, 0.5, 0.2192], ["Si", 0.6667, 0.8333, 0.2192], ["Si", 0.5, 1.0, 0.2192], ["Si", 0.6667, 0.3333, 0.2192], ["Si", 0.8333, 0.6667, 0.2192], ["Si", 0.8333, 0.1667, 0.2192], ["C", 0.1667, 0.6667, 0.2329], ["C", 0.3333, 0.0, 0.2329], ["C", 0.1667, 0.1667, 0.2329], ["C", 0.3333, 0.5, 0.2329], ["C", 0.5, 0.8333, 0.2329], ["C", 0.5, 0.3333, 0.2329], ["C", 0.6667, 0.6667, 0.2329], ["C", 0.8333, 0.0, 0.2329], ["C", 0.6667, 0.1667, 0.2329], ["C", 0.8333, 0.5, 0.2329], ["C", 0.0, 0.8333, 0.2329], ["C", 0.0, 0.3333, 0.2329], ["H", 0.1667, 0.6667, 0.2562], ["H", 0.3333, 0.0, 0.2562], ["H", 0.1667, 0.1667, 0.2562], ["H", 0.3333, 0.5, 0.2562], ["H", 0.5, 0.8333, 0.2562], ["H", 0.5, 0.3333, 0.2562], ["H", 0.6667, 0.6667, 0.2562], ["H", 0.8333, 0.0, 0.2562], ["H", 0.6667, 0.1667, 0.2562], ["H", 0.8333, 0.5, 0.2562], ["H", 0.0, 0.8333, 0.2562], ["H", 0.0, 0.3333, 0.2562], ["O", 0.2446, 0.4744, 0.7898], ["O", 0.5002, 0.4913, 0.9645], ["O", 0.3823, 0.6055, 0.7409], ["Nb", 0.517, 0.8532, 0.657], ["O", 0.0004, 0.1493, 0.7986], ["O", 0.1822, 0.855, 0.9655], ["O", 0.1344, 0.7139, 0.9183], ["O", 0.0043, 0.6509, 0.6812], ["O", 0.4758, 0.468, 0.6967], ["O", 0.8565, 0.3453, 0.679], ["O", 0.5862, 0.5696, 0.8592], ["O", 0.4881, 0.9769, 0.6313], ["O", 0.4701, 0.6808, 0.6806], ["O", 0.3161, 0.1458, 0.6325], ["O", 0.9528, 0.1909, 0.9067], ["O", 0.6543, 0.989, 0.6802], ["O", 0.93, 0.0415, 0.7426], ["O", 0.9965, 0.5024, 0.9628], ["Nb", 0.3501, 0.1009, 0.8194], ["O", 0.7249, 0.4022, 0.8462], ["O", 0.6441, 0.8312, 0.6316], ["N", 0.4221, 0.8722, 0.7513], ["O", 0.7108, 0.1002, 0.8536], ["O", 0.1895, 0.696, 0.7852], ["Ta", 0.6979, 0.4945, 0.9399], ["O", 0.8971, 0.83, 0.7851], ["O", 0.8293, 0.637, 0.6337], ["O", 0.9809, 0.6498, 0.8216], ["N", 0.822, 0.5026, 0.9111], ["O", 0.4839, 0.1133, 0.7913], ["O", 0.6816, 0.3464, 0.6332], ["O", 0.4994, 0.7987, 0.8667], ["Nb", 0.2943, 0.9245, 0.718], ["O", 0.7303, 0.1164, 0.729], ["O", 0.9651, 0.142, 0.6831], ["O", 0.5794, 0.2212, 0.892], ["O", 0.6244, 0.5614, 0.7484], ["Nb", 0.0133, 0.5257, 0.9209], ["O", 0.851, 0.9168, 0.9026], ["O", 0.9123, 0.6023, 0.7591], ["O", 0.7117, 0.8192, 0.714], ["O", 0.1997, 0.3426, 0.9647], ["Ta", 0.3518, 0.6873, 0.7756], ["O", 0.2409, 0.4293, 0.8521], ["Ta", 0.7428, 0.4816, 0.74], ["O", 0.854, 0.1843, 0.6313], ["O", 0.2454, 0.2712, 0.9055], ["O", 0.3351, 0.6868, 0.9635], ["O", 0.3323, 0.6665, 0.6327], ["O", 0.1638, 0.4963, 0.6771], ["Nb", 0.8416, 0.0038, 0.9399], ["O", 0.6736, 0.2998, 0.7547], ["N", 0.9862, 0.0087, 0.9617], ["O", 0.1927, 0.9859, 0.6894], ["Nb", 0.5478, 0.0429, 0.8795], ["O", 0.1541, 0.8653, 0.7474], ["O", 0.3966, 0.9195, 0.908], ["O", 0.4507, 0.0975, 0.7257], ["O", 0.8276, 0.1567, 0.9632], ["Nb", 0.9265, 0.4754, 0.8399], ["O", 0.6673, 0.3424, 0.9646], ["Ta", 0.5788, 0.3884, 0.8722], ["O", 0.0149, 0.0035, 0.6333], ["O", 0.4767, 0.9866, 0.9652], ["Nb", 0.8068, 0.0252, 0.7086], ["O", 0.6943, 0.0012, 0.7799], ["N", 0.1784, 0.9454, 0.8082], ["Nb", 0.3359, 0.3293, 0.9416], ["Nb", 0.5727, 0.069, 0.7588], ["O", 0.42, 0.2646, 0.8534], ["Ta", 0.153, 0.6651, 0.6597], ["N", 0.4742, 0.4879, 0.634], ["Nb", 0.8175, 0.485, 0.6608], ["Nb", 0.539, 0.6268, 0.7185], ["Ta", 0.9973, 0.3136, 0.6583], ["Nb", 0.3501, 0.4725, 0.6617], ["O", 0.1685, 0.8094, 0.6319], ["O", 0.2806, 0.2452, 0.8097], ["O", 0.0085, 0.4588, 0.876], ["Ta", 0.0542, 0.7774, 0.7853], ["O", 0.4909, 0.7249, 0.8054], ["O", 0.3224, 0.8188, 0.6843], ["O", 0.5263, 0.4258, 0.9142], ["O", 0.6809, 0.8526, 0.9634], ["O", 0.3385, 0.1847, 0.9638], ["Nb", 0.8676, 0.9897, 0.78], ["Nb", 0.5797, 0.7315, 0.8429], ["O", 0.0145, 0.185, 0.8553], ["O", 0.2573, 0.2722, 0.6805], ["Nb", 0.1736, 0.1021, 0.6609], ["O", 0.6841, 0.0179, 0.9046], ["N", 0.9999, 0.4968, 0.6343], ["Ta", 0.8333, 0.0427, 0.8744], ["O", 0.7399, 0.4933, 0.6989], ["O", 0.1659, 0.4723, 0.9168], ["O", 0.4102, 0.0152, 0.8493], ["Nb", 0.3225, 0.8375, 0.9431], ["O", 0.7702, 0.886, 0.843], ["Nb", 0.1645, 0.3245, 0.8157], ["O", 0.8144, 0.655, 0.9643], ["O", 0.9798, 0.3778, 0.8169], ["N", 0.1633, 0.3338, 0.634], ["Nb", 0.1249, 0.338, 0.8865]]}, "definitions": "The barrier for holes is the channel's valence edge less the insulator's, and that for electrons is the insulator's conduction edge less the channel's. By our own rule, the glass's valence edge passes over one filled level for every 20 anions, which in oxides usually puts it 0.2 to 0.7 eV under the highest, and with nitrogen can put it further. Its conduction edge passes over up to as many empty levels that are spread over fewer than ten atoms.", "run_times": ["r²SCAN and HSE06 on the channel's crystal (8 atoms): 8 s on 16 vCPUs (Intel Xeon).", "melt, quench and vibrations of the glass with PET-MAD, 6 runs (101 atoms): 1,889 to 2,760 s each on 4 vCPUs (AMD EPYC).", "r²SCAN relaxation of the glass in the DFT code, 6 runs (101 atoms): 226 to 754 s each on 16 vCPUs (Intel Xeon).", "levels of the glass in the DFT code, once with HSE06 and twice with dielectric-dependent PBE0, 6 runs (101 atoms): 436 to 620 s each on 16 vCPUs (Intel Xeon).", "melt and quench of the insulator on the channel with PET-MAD, 10 runs (271 atoms): 538 to 1,910 s each on 16 vCPUs (AMD EPYC, Intel Xeon).", "r²SCAN relaxation of the stack in the DFT code, 10 runs (367 atoms): 286 to 766 s each on 16 vCPUs (Intel Xeon)."]}